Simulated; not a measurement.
{"series": "Loss of OiPr from Ta(OiPr)ₙCl₅₋ₙ as a radical, in the gas", "what_changes": "the number of OiPr ligands, n", "about": "These values are gathered from the members' own records, and the series may have further members that aren't given here. A pair of members is compared in the methods that have both. The methods disagree on it if two put it in opposite orders, each by more than any stated margin, and it's otherwise too close to tell if one is within that margin. Signs are counted likewise. A percentage is null where the mean size is within the margin. Agreement between methods doesn't show that they're right.", "quantities": [{"quantity": "the reaction's enthalpy at 298 K, in kJ/mol", "methods_and_checks": ["Single points, in Gaussian bases, on PBE0-D3(BJ) structures, with shared vibrational and spin–orbit terms. CCSD(T) is in a triple-zeta basis, with MP2's correction to quadruple zeta. A member may never have been made. The check that follows covers only the members that are marked as within it. On 30 measured transition metals' bond enthalpies (nearly all to F, Cl or methyl, and none of them to Zr or Hf), ωB97M-V is off by a mean of 18 kJ/mol (4.8%), and passes the marks that were set beforehand."], "members": [{"member": "TaCl4(OiPr)", "ωB97M-V": 390.4, "PBE0-D3(BJ)": 386.9, "r²SCAN-D4": 392.3, "ωB97M(2)": 411.7, "CCSD(T)": 415.0}, {"member": "TaCl3(OiPr)2", "ωB97M-V": 406.7, "PBE0-D3(BJ)": 399.1, "r²SCAN-D4": 403.1, "ωB97M(2)": 425.6, "CCSD(T)": 430.2}, {"member": "TaCl2(OiPr)3", "ωB97M-V": 423.2, "PBE0-D3(BJ)": 414.2, "r²SCAN-D4": 416.5, "ωB97M(2)": 440.6, "CCSD(T)": 447.2}, {"member": "TaCl(OiPr)4", "ωB97M-V": 435.8, "PBE0-D3(BJ)": 422.7, "r²SCAN-D4": 424.2, "ωB97M(2)": 451.2}], "agreement": {"margin": 4.0, "all methods": {"on_each_member's_sign": {"agree": 4, "disagree": 0}, "on_each_pair's_order": {"agree": 6, "disagree": 0}}, "PBE0-D3(BJ) against ωB97M-V": {"on_each_member's_sign": {"agree": 4, "disagree": 0}, "on_each_pair's_order": {"agree": 6, "disagree": 0}, "mean_difference": -8.3, "mean_absolute_difference_as_percent_of_the_mean_size": 2.0, "mean_absolute_difference_in_changes_between_members_as_percent_of_their_mean_size": 19.8}, "r²SCAN-D4 against ωB97M-V": {"on_each_member's_sign": {"agree": 4, "disagree": 0}, "on_each_pair's_order": {"agree": 6, "disagree": 0}, "mean_difference": -5.0, "mean_absolute_difference_as_percent_of_the_mean_size": 1.4, "mean_absolute_difference_in_changes_between_members_as_percent_of_their_mean_size": 28.6}, "ωB97M(2) against ωB97M-V": {"on_each_member's_sign": {"agree": 4, "disagree": 0}, "on_each_pair's_order": {"agree": 6, "disagree": 0}, "mean_difference": 18.3, "mean_absolute_difference_as_percent_of_the_mean_size": 4.4, "mean_absolute_difference_in_changes_between_members_as_percent_of_their_mean_size": 12.6}, "CCSD(T) against ωB97M-V": {"on_each_member's_sign": {"agree": 3, "disagree": 0}, "on_each_pair's_order": {"agree": 3, "disagree": 0}, "mean_difference": 24.0, "mean_absolute_difference_as_percent_of_the_mean_size": 5.9, "mean_absolute_difference_in_changes_between_members_as_percent_of_their_mean_size": 3.4}}}, {"quantity": "the length of the bond that breaks, in Å", "methods_and_checks": ["Relaxed in PBE0-D3(BJ), in the DFT code. On 33 measured gas-phase bond lengths, PBE0-D3(BJ) is off by a mean of 0.009 Å (0.5%), and passes the marks that were set beforehand."], "members": [{"member": "TaCl4(OiPr)", "PBE0-D3(BJ)": 1.809}, {"member": "TaCl3(OiPr)2", "PBE0-D3(BJ)": 1.834}, {"member": "TaCl2(OiPr)3", "PBE0-D3(BJ)": 1.849}, {"member": "TaCl(OiPr)4", "PBE0-D3(BJ)": 1.882}]}]}